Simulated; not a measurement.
{"formula": "LiCeZnAs2", "space_group": "P3m1", "property": "refractive index and optical absorption", "method": {"name": "r²SCAN by independent particles, moved to HSE06's gap, without excitons, local fields, phonons or spin–orbit coupling", "program": "dft", "known_error": "We have no test on magnets, and in our tests on 54 other crystals with direct gaps over 1.2 eV, it missed the refractive index measured below the gap by 3% on average."}, "notes": ["Spin–orbit coupling, which is left out, splits a partly filled f shell, and may change the gap and this spectrum markedly.", "The onsets share the error of HSE06's gap. We have no test on such magnets, and in our tests on 44 magnetic insulators of 3d metals HSE06 missed the measured gap by 0.7 eV on average.", "The remaining notes are on the crystal's structure and ground state.", "r²SCAN leaves the 4f electron of trivalent Ce at the Fermi level, which can make an insulator a metal. A partly filled 4f shell has several states in r²SCAN, and a calculation can end in one that is up to 0.1 eV per atom above the lowest.", "In our tests on intermetallic compounds and pnictides of trivalent Ce, HSE06 narrowed the gap in over a third, and widened it in most others. So the gap in r²SCAN can be too wide as well as too narrow.", "r²SCAN can choose the wrong magnetic order, or give one to a crystal that really has none."], "caution": "Some of these results are doubtful; see the notes after them.", "structure": {"cell": {"a": 4.252, "c": 6.926}, "sites": [["Li", "1a", 0, 0, 0], ["Ce", "1b", "1/3", "2/3", 0.365], ["Zn", "1c", "2/3", "1/3", 0.7558], ["As", "1a", 0, 0, 0.6284], ["As", "1c", "2/3", "1/3", 0.117]], "relaxed_in": "r²SCAN", "starting_structure": "a calculated one, made by putting other elements into a structure from the Materials Project or the Crystallography Open Database and relaxing it with the learned potential PET-OMat"}, "values": {"refractive_index_at_long_wavelengths": 3.23, "electronic_permittivity": 10.4, "refractive_index_at_589_nm": 3.81, "refractive_index_at_589_nm_by_polarisation": {"across c": 3.79, "along c": 3.83}, "birefringence_at_long_wavelengths": 0.039, "birefringence_at_589_nm": 0.056, "abbe_number": null, "onset_of_direct_absorption_at_1_per_μm_eV": 1.4, "onset_above_band_gap_eV": 0.29, "onset_of_direct_absorption_at_10_per_μm_eV": 2.44, "direct_absorption_at_589_nm_per_μm": 1.1, "efficiency_of_an_ideal_solar_cell_0.5_μm_thick_by_direct_absorption_percent": 21.8}, "ground_state": {"method": "r²SCAN", "program": "dft", "energy_above_hull_meV_per_atom": 16, "magnetic_order": "antiferromagnetic"}, "notes_on_the_results": {"notes": ["Every transition is moved up by 0.80 eV, which makes the least direct gap 1.30 eV, as in HSE06. The band gap in HSE06 is 1.11 eV, and without phonons nothing is absorbed between the two.", "The transition across r²SCAN's least direct gap is weak: its Kane energy 2|p|²/m is 0.03 eV, as a mean over polarisations (0.04 across c and 0.00 along c). The first transition at that point whose mean Kane energy is 1 eV or more lies 1.04 eV higher.", "Some polarisation reaches 1 per μm at 1.35 eV, and at 2.36 eV all of them do, a spread of 1.01 eV. By axis, it is first reached at 1.37 eV across c and 1.70 eV along c. In between, the strongest absorption falls back to 1.4 per μm, at 2.25 eV.", "Up to 8 eV, the mean ε₂, smoothed by 0.1 eV, has peaks of 0.83 at 1.6 eV, 14 at 3.2 eV and 15 at 4.0 eV.", "Light of 589 nm lies above the direct gap, so the index there is the real part of a complex one, which we haven't tested and which can change fast with the wavelength. The mean index rises by 0.9369 from 656 to 486 nm, for an Abbe number of 3.0, which doesn't count, since the crystal absorbs at or near those wavelengths.", "Sunlight (AM1.5G) offers 44.0 mA/cm² above the band gap of 1.11 eV, of which a film 500 nm thick on a mirror, with no reflection at its front, absorbs 29.3 by direct transitions. With only the radiative loss of a perfect absorber with that gap, a film's efficiency would be 21.8%. That is as uncertain as the absorption near the edge.", "The shift exceeds the gap that it corrects, so the strength of the absorption near the edge is uncertain. Where that absorption is strong, the index is uncertain too, even at long wavelengths. In a magnet one shift for all transitions is crude, and those within an ion's own shell, which colour many such crystals, are missing. r²SCAN misplaces the f levels of Ce, so the transitions from or to them are unreliable.", "The order of its spins splits polarisations that the given structure makes alike, so the spread of the onsets is unsure, and the birefringence may owe something to that order."]}, "run_times": {"this_property": ["HSE06 single point with band energies (20 atoms, 18 k-points, bands at 5 k-points, spin-polarised): 26 min on 16 vCPUs (Intel Xeon).", "r²SCAN single point with independent-particle optics, 2 runs (20 atoms, 144 k-points, spin-polarised): 4.2 min (1 k-point for the optics, 77 empty bands) and 93 min (130 empty bands, k·p interpolation between the k-points) on 16 vCPUs (Intel Xeon).", "Together these used 33 vCPU-hours."]}}